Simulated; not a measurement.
{"formula": "CsYO2", "space_group": "P6_3/mmc", "property": "effective masses", "method": {"name": "r²SCAN without spin–orbit coupling or phonons, as the bare bands' conductivity masses, averaged over each edge's carriers at 300 K", "program": "The DFT code and BoltzTraP2 26.3.1", "known_error": "In our tests against HSE06 with spin–orbit coupling, r²SCAN's mean masses were 8% off for the electrons of 12 semiconductors and 13% off for the holes of nine, which were mostly too light."}, "notes": ["A carrier's mass is the harmonic mean over directions.", "The distance to the next band is the least at one k-point, among the states within 0.1 eV of the edge.", "The remaining notes are on the crystal's structure and ground state.", "The gap in r²SCAN is typically 20 to 30% too narrow, by our tests."], "structure": {"cell": {"a": 3.534, "c": 13.655}, "sites": [["Cs", "2c", "1/3", "2/3", 0.25], ["Y", "2a", 0, 0, 0], ["O", "4f", "1/3", "2/3", 0.5823]], "relaxed_in": "r²SCAN", "starting_structure": "a calculated one from the Materials Project"}, "values": {"electron_mass_mₑ": 0.48, "electron_masses_by_direction_mₑ": {"in the ab plane": 0.41, "along c": 0.78}, "electron_density_of_states_mass_mₑ": 1.2, "effective_density_of_conduction_states_at_300_K_per_cm3": 3.3e+19, "conduction_bottom_at": "M", "distance_to_the_next_conduction_band_eV": 0.33, "hole_mass_mₑ": 1.9, "hole_masses_by_direction_mₑ": {"in the ab plane": 3.4, "along c": 0.99}, "hole_density_of_states_mass_mₑ": 2.1, "effective_density_of_valence_states_at_300_K_per_cm3": 7.6e+19, "valence_top_at": "Γ", "distance_to_the_next_valence_band_eV": 0.09}, "ground_state": {"method": "r²SCAN", "program": "dft", "energy_above_hull_meV_per_atom": 0, "magnetic_order": "none"}, "run_times": {"this_property": ["r²SCAN single point with band energies, 3 runs (8 atoms, 98 k-points): from 4 s (bands at 38 k-points) to 8 s (bands at 95 k-points) on 4 vCPUs (AMD EPYC), summing to 18 s.", "r²SCAN single point with band energies, 3 runs (8 atoms, 98 k-points): from 5 s to 7 s (both of those: bands at 320 k-points) on 16 vCPUs (AMD EPYC), summing to 19 s.", "BoltzTraP2, band interpolation and Boltzmann transport (8 atoms, 8 bands, 493 irreducible k-points): 28 s on 4 vCPUs (Intel Xeon).", "Together these used 8.1 vCPU-minutes."]}}